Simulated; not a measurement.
{"formula": "Ni(NO3)2", "space_group": "Pmn2_1", "property": "magnetic ground state among collinear orders", "method": {"name": "r²SCAN+U (U = 2.4 eV on Ni)", "program": "dft", "known_error": "On oxides and halides with a U in our tests, it told rightly whether a magnet has a net moment or is an antiferromagnet in 158 of 184, missed measured ordered moments by 0.3 μB on average, and gave an order to 10 of 11 that really have none. Its competing phases and elements may have used any of our builds. Put on one zero, their energies agreed within 0.13 meV per atom in nine of ten, but about one magnetic run in fifty ended in another state."}, "notes": ["The moments are spins alone, and a site's is that within a sphere whose radius is about 0.4 of its atom's shortest bond.", "In our tests on oxides of divalent Mn or Ni, the gap in r²SCAN with a U was mostly too narrow, by up to 1.8 eV."], "caution": "Some of these results are doubtful; see the notes after them.", "values": {"magnetic_order": "antiferromagnetic", "kind_of_order_is_decided_in_this_method": true, "net_moment_μB_per_formula_unit": 0.0, "site_moments_μB": {"Ni": [1.69, -1.69]}, "list_of_orders": [{"order": "the ground state's order (spins opposed in all of the Ni–Ni pairs at 4.62 Å, half at 4.94 Å, all at 5.73 Å and all at 5.77 Å)", "energy_meV_per_magnetic_atom": -10.8}, {"order": "spins opposed in all of the Ni–Ni pairs at 4.62 Å, half at 4.94 Å, none at 5.73 Å and all at 5.77 Å", "energy_meV_per_magnetic_atom": -7.9}, {"order": "spins opposed in all of the Ni–Ni pairs at 4.62 Å, half at 4.94 Å, all at 5.73 Å and none at 5.77 Å", "energy_meV_per_magnetic_atom": -6.9}, {"order": "spins opposed in none of the Ni–Ni pairs at 4.62 Å, all at 4.94 Å, all at 5.73 Å and all at 5.77 Å", "energy_meV_per_magnetic_atom": -6.9}, {"order": "parallel spins", "energy_meV_per_magnetic_atom": 0}]}, "structure": {"cell": {"a": 11.505, "b": 4.616, "c": 8.733}, "sites": [["Ni", "4b", 0.2491, 0.2506, 0], ["N", "2a", 0, 0.2454, 0.0266], ["N", "2a", 0, 0.7136, 0.4758], ["N", "4b", 0.2165, 0.7253, 0.8206], ["O", "2a", 0, 0.095, 0.9122], ["O", "2a", 0, 0.5576, 0.5882], ["O", "4b", 0.0931, 0.3307, 0.0907], ["O", "4b", 0.0928, 0.8003, 0.412], ["O", "4b", 0.2093, 0.9004, 0.7132], ["O", "4b", 0.2121, 0.4587, 0.7967], ["O", "4b", 0.229, 0.8129, 0.9562]], "relaxed_in": "r²SCAN+U (U = 2.4 eV on Ni)", "starting_structure": "a calculated one from the Open Quantum Materials Database"}, "ground_state": {"method": "r²SCAN+U", "program": "dft", "energy_above_hull_meV_per_atom": 26}, "notes_on_the_results": {"notes": ["By their coarse meshes of k-points, the list's energies can be several meV off.", "The crystal's relaxation moved far from the starting structure.", "The crystal lies 26 meV per atom above another structure of this formula, one from the Materials Project in space group Pa-3.", "Spins are opposed in all of the Ni–Ni pairs at 4.62 Å and in half at 4.94 Å. The spins form (210) layers 1.8 Å apart, two up and two down.", "This is the lowest state found from 23 collinear starts. The list's distances and energies, per Ni, are from rougher runs with fewer k-points, on the structure relaxed from parallel spins. With the full k-points, and relaxed only where that promised a gain, this state lies 10.8 meV per Ni below parallel spins. Relaxing this order promised next to no gain, so its structure is the one to which the parallel start relaxed. The list leaves out further states, from −6.1 up."]}}